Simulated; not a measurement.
{"formula": "Co3Ni4Ir", "space_group": "C2/m", "property": "magnetocrystalline anisotropy and orbital moments", "method": {"name": "r²SCAN with spin–orbit coupling, in the projected form, by second variation, summed by tetrahedra, without the spins' canting", "program": "dft", "known_error": "On 20 ferromagnetic metals in our tests, given their measured structures and orders, it had the measured easy direction for 16 and the anisotropy constant within a factor of two for 10, but another order can reverse its sign. r²SCAN has no unique form for spins that can tilt. On 60 random magnets with small cells, in the DFT code but with smearing, older PAW data and coarser k-meshes, the spin–orbit part in its multicollinear form, which we trust less, differed from the projected form's by a median of 21%, and had the other sign for 6."}, "notes": ["The anisotropy field is 2K/M, the magnetic hardness is √(K/μ₀M²), and the bound on the energy product is for a coercivity as large as that field.", "With so heavy an element, second variation can be a third off a self-consistent result.", "The anisotropy is for 0 K, and includes the dipolar energy. We haven't tested the orbital moments against measurements.", "An element's sites are numbered as they come in the structure.", "The remaining notes are on the crystal's structure and ground state.", "r²SCAN puts the magnetic metals Cr, Fe and Co too low in energy beside many of their compounds, so one that has been made can seem unstable, most of all where that element is among its competing phases.", "r²SCAN can give a metal moments that are too large, or that the real one lacks, and can choose the wrong order."], "structure": {"cell": {"a": 16.95, "b": 2.531, "c": 4.319, "beta": 104.58}, "sites": [["Co", "2a", 0, 0, 0], ["Co", "4i", 0.25, 0, 0.249], ["Ni", "4i", 0.1283, 0, 0.4626], ["Ni", "4i", 0.3723, 0, 0.0317], ["Ir", "2d", 0, 0.5, 0.5]], "relaxed_in": "r²SCAN", "starting_structure": "a calculated one from the Alexandria database"}, "values": {"anisotropy_constant_MJ_per_m3": 1.76, "anisotropy_energy_meV_per_magnetic_atom": 0.14, "easy_axis": "[203]", "hard_axis": "b", "direction_is_clear_of_the_k_point_error": true, "anisotropy_field_T": 3.7, "magnetic_hardness_parameter": 1.26, "bound_on_the_energy_product_kJ_per_m3": 278, "spin_magnetisation_T": 1.18, "orbital_moments_μB": {"spins along [203]": {"Co1": 0.068, "Co2": 0.087, "Ni1": 0.051, "Ni2": 0.055, "Ir": 0.049}, "spins along [−0.04 0 1]": {"Co1": 0.098, "Co2": 0.084, "Ni1": 0.03, "Ni2": 0.045, "Ir": 0.085}}}, "ground_state": {"method": "r²SCAN", "program": "dft", "energy_above_hull_meV_per_atom": 57, "magnetic_order": "ferromagnetic"}, "notes_on_the_results": {"notes": ["Spin–orbit coupling is added to the collinear state by second variation. In r²SCAN the spin moments within atomic spheres are Co1 1.85, Co2 2.03, Ni1 0.77, Ni2 0.86, Ir 0.58 μB. The magnetic atoms are taken to be those of Co1, Co2, Ni1 and Ni2.", "The easiest direction is [203]. Spins along [−0.04 0 1] cost 0.140 meV per magnetic atom more, and along b, the hardest, 0.453. The barrier between the first two is K = 1.76 MJ/m³, to within about 0.13 from the k-points and how they are summed.", "In meV per magnetic atom, the energy along [−0.04 0 1] less that along [203] is made of +0.159 from spin–orbit coupling in second variation with smearing, −0.014 from removing the smearing and −0.005 from the dipolar fields between the atoms (without a sample's shape). Half the change in each element's spin–orbit energy is Co +0.070, Ni +0.077, Ir −0.001. That splits what two elements cause together equally between them, and would add up to the first part if second order were exact.", "Orbital moments are means over a site's atoms, projected on orthogonalised (Löwdin) atomic orbitals, in second variation, and positive where parallel to the atom's spin.", "The dipolar part is summed over the spin density of the run without spin–orbit coupling. It leaves out each atom's field on itself, taking an atom to be all the points that lie nearest to it.", "In its projected form, r²SCAN sees the spin density only along the direction that is being tested, so a tilt of the spins away from that direction has no exchange field. Symmetry lets the spins cant when they lie along some of these directions. The projected form leaves out the energy of that canting, which can exceed the whole anisotropy, and reverse its sign.", "The finest k-mesh has 10,935 points. The directions' energies are summed on it by tetrahedra, which have no smearing but converge more slowly with the k-mesh. The density, the spin and orbital moments and the elements' shares have a Gaussian smearing of 0.1 eV. The PAW data and the cutoff, of 627 eV, are the defaults of the DFT code."]}, "run_times": {"this_property": ["r²SCAN single point (8 atoms, 405 k-points, spin-polarised): 44 s on 4 vCPUs (Intel Xeon).", "NumPy and SciPy, dipolar sum over the spin density: 3 s on 4 vCPUs (Intel Xeon).", "r²SCAN single point with force-theorem magnetic anisotropy, continued from the converged state, 2 runs (8 atoms, 405 k-points, spin-polarised): 7.6 min (3,240-point k-mesh for the non-self-consistent bands) and 19 min (10,935-point k-mesh for the non-self-consistent bands) on 4 vCPUs (Intel Xeon).", "Together these used 1.8 vCPU-hours."]}}